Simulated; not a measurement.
{"formula": "YV2Ge2", "space_group": "I4/mmm", "property": "optical response and colour of a metal", "method": {"name": "r²SCAN", "program": "dft", "known_error": "In our tests on 21 metals, its reflectance near 633 nm missed the measured one by 4 percentage points in the median, but by 19 to 28 in copper, TiN and AuAl₂, and in an earlier test by 38 in VN."}, "notes": ["The spectrum is that of independent particles, without local fields or spin–orbit coupling. The free electrons' damping isn't calculated, but taken as 0.1 eV. The transitions between bands are smeared by 0.1 eV, and their lifetimes, which would smooth peaks and dips, are left out.", "A reflectance is a flat surface's at normal incidence, and the colour is that of its mirror reflection in daylight. They and ε are means over polarisations. The film is free-standing and has that mean ε, and the sunlight is AM1.5G. The sphere is far smaller than the wavelength, and a value for a range is a mean over photon energy.", "These are the figures of the magnetic order that is given, and can change much with that order. The plasma energy and colour can be far off if the moments are false.", "The lowest plasmon is taken as the first energy at which ε₁ rises through zero with an ε₂ under 2, or under 5 if that zero is sharp. The strongest peak of energy loss can lie far higher. Over 8 eV ε₁ often grazes zero, so the plasmon can be many eV wide, and another zero could have counted. Its energy hasn't been tested against measurement."], "caution": "The crystal's structure or ground state is in some doubt; see the notes after the results.", "values": {"unscreened_plasma_energy_of_free_electrons_eV": 2.9, "least_unscreened_plasma_energy_over_polarisations_eV": 1.33, "polarisation_of_plasmon_and_onset": "across c", "lowest_plasmon_eV": 17.07, "interband_onset_eV": null, "reflectance_percent": {"450 nm": 48, "550 nm": 52, "633 nm": 53, "650 nm": 54}, "permittivity_at_633_nm": {"ε1": 4.3, "ε2": 23}, "interband_ε2": {"0.5 eV": 27, "0.75 eV": 27, "1 eV": 23, "1.25 eV": 23, "1.5 eV": 23, "2 eV": 23, "3 eV": 12, "5 eV": 10}, "colour_CIELAB": {"L*": 77, "a*": 0, "b*": 5, "C*": 5}, "sunlight_absorbed_by_an_opaque_piece_percent": 48, "daylight_through_a_10_nm_film_percent": 23, "width_of_hyperbolic_range_eV": 0.07, "absorption_of_a_small_sphere_in_water_um2_per_um3": {"400 to 700 nm": 15, "700 to 1350 nm": 4.2}, "mean_interband_ε2_from_800_to_2500_nm": 25}, "structure": {"cell": {"a": 3.91, "c": 11.496}, "sites": [["Y", "2a", 0, 0, 0], ["V", "4d", 0, 0.5, 0.25], ["Ge", "4e", 0, 0, 0.3907]], "relaxed_in": "r²SCAN", "starting_structure": "a calculated one from the Alexandria database"}, "ground_state": {"method": "r²SCAN", "program": "dft", "energy_above_hull_meV_per_atom": 15, "magnetic_order": "antiferromagnetic"}, "notes_on_the_results": {"notes": ["The free electrons' plasma energy is 2.90 eV (3.4 across c and 1.3 along c). The plasmon is given for light polarised across c, where the crystal conducts best. That polarisation's ε₁ first rises through zero at 0.77 eV, but with an ε₂ of 25 that is too damped to count as a plasmon. The lowest zero that is sharp, or has little loss, is the plasmon at 17.07 eV.", "Up to 8 eV, the mean ε₂ of the transitions between bands has local peaks of 33 at 0.6 eV, 26 at 1.7 eV and 12 at 4.0 eV. For light polarised across c, the ε₂ of the transitions between bands is already over 1 at 0.3 eV, the lowest energy that is looked at, so no onset is given. A clear window, in which it stays under 1 just above the plasmon, is looked for only where the plasmon lies under 5 eV.", "The absorption of a small sphere of it in water has no strong, clear peak between 0.5 and 5 eV, but rises to 45 μm² per μm³ by 5 eV. The sphere's plasmon needs ε₁ near −3.5 and a small ε₂.", "From 0.3 eV, the lowest energy that is looked at, to 0.37 eV the crystal is hyperbolic: ε₁ is negative for one polarisation and positive for another, and in both larger in size than ε₂. The loss matters least at 0.30 eV, where ε is −76 + 46i across c and 36 + 9.8i along c. Its upper end is set by the negative ε₁, and just beyond it ε is −29 + 32i across c.", "The remaining notes are on the crystal's structure and ground state.", "Only some starts reach its moments, and DFT often gives such a metal moments that the real one lacks, so this one's may not be real."]}, "run_times": {"this_property": ["r²SCAN single point with independent-particle optics (5 atoms, 972 k-points, 486-point k-mesh for the optics, 75 bands, k·p interpolation between the k-points, spin-polarised): 76 s on 4 vCPUs (AMD EPYC)."]}}